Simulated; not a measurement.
{"formula": "Bi2O3", "space_group": "P2_1/c", "property": "lattice thermal conductivity", "of": {"temperature_K": 600}, "method": {"name": "the phonons' Boltzmann equation with three-phonon, four-phonon and isotope scattering, and wave-like tunnelling between branches, on forces from r²SCAN", "program": "The DFT code, phono3py 4.13 and FourPhonon 1.3, with our own scripts for the force constants", "known_error": "In our tests near 300 K, some in PBEsol, crystals that were too anharmonic for this method or had imaginary modes came out at 0.3 to 4 times the measured value."}, "notes": ["Wavevectors q are in the reciprocal axes of the conventional cell.", "The vibrations are calculated without spin–orbit coupling, which can shift them with such heavy atoms.", "The remaining notes are on the crystal's structure and ground state.", "With spin–orbit coupling a gap in r²SCAN is usually too narrow, so it needn't be nearer the real one than the gap without."], "caution": "Some of these results are doubtful; see the notes after them.", "values": {"conductivity_W_per_m_K": null}, "structure": {"cell": {"a": 5.869, "b": 8.224, "c": 7.514, "beta": 112.92}, "sites": [["Bi", "4e", 0.0239, 0.1822, 0.3624], ["Bi", "4e", 0.4588, 0.5418, 0.723], ["O", "4e", 0.2321, 0.5287, 0.991], ["O", "4e", 0.265, 0.5478, 0.373], ["O", "4e", 0.2771, 0.1964, 0.2086]], "relaxed_in": "r²SCAN", "starting_structure": "a measured one from the Crystallography Open Database"}, "ground_state": {"method": "r²SCAN", "program": "dft", "energy_above_hull_meV_per_atom": 0, "magnetic_order": "none"}, "notes_on_the_results": {"notes": ["The conductivity isn't settled, since at 600 K the calculated widths of its phonons are on average 9.9% of their frequencies, and we trust this perturbation theory only up to 8%. The fitted force constants give no imaginary phonon.", "The solution itself came to 1.20 W/(m K), as a mean over directions. That and the figures below may be far off, and count as no values. In our tests, crystals that were too anharmonic mostly came out at 0.4 to 0.9 times their measured conductivities, but CuI at 4 times. The force constants were fitted to the forces in 70 randomly displaced supercells, with Born charges found by perturbation theory with r²SCAN.", "By direction, the solution came to 1.37 W/(m K) along a, 0.91 along b and 1.25 along c, and its principal values are 0.91, 1.23 and 1.45. The lowest lies along b.", "The heat capacity is 2.38 MJ/(m³ K). In displacements as large as classical thermal motion's, the cubic forces are 23% of the harmonic ones. The strongest bonds set that figure, which says little of a loosely held atom. Over all the modes, most of which carry little heat, the phonons' widths are on average 9.9% of their frequencies. Four-phonon collisions make 19% of the scattering of those that carry the heat.", "Half of the heat is carried by phonons below 35 cm⁻¹, and nine tenths below 190, in a spectrum that reaches 564. Half is carried by free paths of over 6.6 nm, in modes that hold 0.96% of the heat capacity. Half is carried by phonons that are faster than 1.6 km/s, and half by those that live longer than 4.0 ps. These medians follow whichever modes still carry the heat, so more scattering can raise them.", "By frequency, in steps of 50 cm⁻¹ from zero, the shares of the heat are 70, 11, 6, 3, 3, 1 and 2%, with 4% above 350. By branch, counted from the lowest at each wavevector, the first 6 carry 22, 23, 20, 4, 3 and 1%, and the other 54 together 27%.", "These are the 8 modes with the largest shares of the heat on this mesh of 315 wavevectors, each with its number of equivalent wavevectors, its frequency, speed and lifetime, and their joint share: branch 3 at q = (1/9, 0, 0), ×2, 27 cm⁻¹, 3.8 km/s, 16 ps, 4.7%; branch 3 at q = (1/9, 1/5, 0), ×4, 36 cm⁻¹, 3.1 km/s, 5.3 ps, 2.0%; branch 1 at q = (1/9, 0, 0), ×2, 12 cm⁻¹, 1.8 km/s, 31 ps, 2.0%; branch 1 at q = (1/9, 0, −1/7), ×2, 15 cm⁻¹, 2.0 km/s, 22 ps, 1.9%; branch 2 at q = (0, 1/5, 0), ×2, 18 cm⁻¹, 2.1 km/s, 15 ps, 1.9%; branch 3 at q = (0, 0, 1/7), ×2, 26 cm⁻¹, 3.6 km/s, 6.8 ps, 1.7%; branch 3 at q = (1/9, 0, −1/7), ×2, 22 cm⁻¹, 2.9 km/s, 9.5 ps, 1.6%; branch 3 at q = (1/9, 1/5, −1/7), ×4, 33 cm⁻¹, 2.8 km/s, 5.1 ps, 1.6%. The modes nearest Γ also stand for the longer waves that the mesh misses, so their shares, and those of the lowest frequencies, depend on the mesh. The four-phonon rates are sampled at random, so the lifetime and share of a mode that is scattered mostly that way can be far off.", "It would be 13% higher without four-phonon scattering, the same with one isotope of each element, and the same by relaxation times, which treat every collision as resisting the flow. Tunnelling between modes gives 46% of it, or 0.56 W/(m K), which is left out of the shares of the heat above. Tunnelling isn't calculated again for any figure in grains, with one isotope or without four-phonon scattering. Our own correction for the longest sound waves, which phono3py's mesh samples poorly, gives 7% of the conductivity. In grains of 100 nm, whose walls scatter every phonon, it is 1.12 W/(m K), or 93% as much.", "At 600 K its phonons are strongly damped. Heat then also shifts their frequencies, which is left out, and can change the value by a third or more.", "A separate calculation of its harmonic spectrum, by frozen waves, found no imaginary mode at its own wavevectors.", "The remaining notes are on the crystal's structure and ground state.", "Without spin–orbit coupling, a wide gap in r²SCAN of an oxide of Bi is typically within about 10% of the measured edge of absorption."]}, "run_times": {"this_property": ["Drawing of randomly displaced supercells: 1 s on 4 vCPUs (AMD EPYC).", "r²SCAN single point, 72 runs: from 9 s (60 atoms, 6 k-points) to 42 s (100 atoms, 2×2×2 k-mesh) on 16 vCPUs, summing to 22 min.", "r²SCAN single point, 2 runs (60 atoms, 4 k-points): 30 s each on 4 vCPUs (Intel Xeon).", "r²SCAN DFPT permittivity and Born charges with their ground state (20 atoms, 48 k-points, 48-point k-mesh for the density and further k-points of its own for the field's response): 25 s on 16 vCPUs (AMD EPYC).", "phono3py and FourPhonon, phonon Boltzmann transport with three-phonon scattering and randomly sampled four-phonon processes, after a fit of force constants to given forces (20 atoms, 315 three-phonon q-points): 5.0 min on 16 vCPUs (AMD EPYC).", "Together these used 7.4 vCPU-hours."]}}